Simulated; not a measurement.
{"what": "The passage of one Sr atom through monolayer 1H-NbS₂ with no defect.", "series": ["Metals through monolayer 1H-NbS₂ with no defect (the metal changes)", "Sr through openings in monolayer 1H-NbS₂ (the opening changes)", "Sr through sheets with no defect (the sheet changes)"], "method": "Plane-wave PAW DFT in our DFT code, with a smooth cutoff about 330 eV, Gaussian smearing of 0.1 eV, a dipole correction and a search for lower electronic states at each minimum and top. Structures, and every value that names no other method, are from rev-vdW-DF2 on a shifted 2×2 k-mesh, at its own lattice constant. The values of r²SCAN+rVV10, RPBE are single points at those structures, and not their own minima or saddles. RPBE has no dispersion. In our tests r²SCAN+rVV10 made cells of this sheet magnetic with no guest, which is probably false and makes that method's values noisy. Each value under energies includes the change that rev-vdW-DF2 gave on a shifted 4×4 k-mesh. The periodic cell is neutral, with one guest, and the sheet free-standing, with no substrate, metal film or field. Energies are static, with no zero-point or thermal terms, and with collinear spin and no spin–orbit coupling.", "search": "The learned potential PET-MAD-S 1.6 proposed the structures: it dropped the atom on up to ten spots of each face (or of one, where they're alike) and put it at 16 random places in the sheet, all within 2.5 Å of the cell's middle, and relaxed 8 ways through, of which 2 had their minima relaxed in DFT. The minima and tops given here were then relaxed in rev-vdW-DF2, with every atom free and the cell fixed, the tops by a climbing elastic band. The atom was also dropped on any of the usual sites that those lacked in rev-vdW-DF2 itself. The path is the lowest over all those hops, which may be joined through copies by symmetry. Hops that looked far lower than the highest weren't climbed. No path was tried on which the atom stays behind in place of one of the sheet's, so a lower route may exist. The landings and the path were chosen on the coarser k-mesh. In choosing the deepest minimum, one more within 0.15 eV of the lowest was also compared on the finer one.", "lab_check": "The barriers are unchecked, as we found no measured one for a metal's passage through a known opening. Against related measurements, mostly on supported sheets or bulk crystals, r²SCAN+rVV10 missed two of our marks. Taking a top under the free atom's energy plus 0.3 eV as passable, it gave 4 of 5 reported outcomes (3 of them inferred with DFT's help), but not the only one that was blocked, Au at bilayer silica. For K on graphene it gave a binding 46% (0.46 eV) stronger, and a height just over 7% lower, than those on graphite, against marks of 25% and 7%. It met our marks on 6 bond lengths in graphene's holes (1.2% off on average; 4 are EXAFS fits of N-doped carbon powders) and on adatoms' sites and magnetism (5 of 6 right, but not Co's site).", "known_errors": "The search can miss a lower path or minimum. A second one, with other random starts and twice the effort, moved 5 of 58 random cases' barriers by over 0.1 eV: one down by 0.4 eV (53%), and four up by 8 to 14%. Another learned potential led DFT to a barrier over 0.1 eV lower in 2 of 27 (by 4 to 5%), and to such a deeper minimum in 1 of 28 (by 7% of its binding). Cells about twice as large moved 10 barriers by 0.05 eV on average (1.5% of their mean, but 45% of the smallest), and their binding energies by up to 7%, though the cases that depend most on the k-mesh weren't among them. In 4 cases VASP, on the same structures, differed by up to 0.02 eV in the barrier (at most 8%) and up to 0.13 eV in the binding energy (29% of that one).", "definitions": "A minimum counts if the guest has pulled none of the sheet's atoms from its place, or else only where no other was found. A landing is the lowest such one that an atom dropped from that side relaxed into, which can lie within the sheet, or at which the proposed paths stopped at over 2.1 Å from the middle on that side, if the way from there has the same top. A barrier is the path's top over that landing, so it leaves out the energy to get away again afterwards. The binding energy is the free atom's and the empty sheet's, less that of the deepest minimum that counts, which needn't lie on the path. A height is over the sheet's middle plane, as that lies about the atom. The solid metal is fcc Sr.", "empty_sheet": {"cell": "Nb16S32", "unstrained_lattice_constant_A": 3.332, "faces_are_alike": true, "widest_straight_channel_radius_to_the_nuclei_A": 1.91, "cell_moment_muB": {"rev-vdW-DF2": 0.0, "r²SCAN+rVV10": 0.0, "RPBE": 0.03}, "work_function_of_the_upper_face_eV": 6.26}, "free_atom_moment_muB": {"rev-vdW-DF2": 0.0, "r²SCAN+rVV10": 0.0, "RPBE": 0.0}, "energies": {"barrier_from_above_eV": {"rev-vdW-DF2": 6.13, "r²SCAN+rVV10": 6.53, "RPBE": 6.09}, "binding_energy_eV": {"rev-vdW-DF2": 5.11, "r²SCAN+rVV10": 5.32, "RPBE": 4.47}, "top_over_the_free_atom_eV": {"rev-vdW-DF2": 1.01, "r²SCAN+rVV10": 1.21, "RPBE": 1.61}, "deepest_minimum_over_the_solid_metal_eV": {"rev-vdW-DF2": -3.53}, "top_over_the_solid_metal_eV": {"rev-vdW-DF2": 2.6}}, "agreement": {"barrier_from_above": "The 3 functionals span 0.44 eV (7% of rev-vdW-DF2's value), and agree on the sign.", "binding_energy": "The 3 functionals span 0.85 eV (17% of rev-vdW-DF2's value), and agree on the sign.", "top_over_the_free_atom": "The 3 functionals span 0.60 eV (59% of rev-vdW-DF2's value), and agree on the sign."}, "rates": {"about": "log₁₀ of the passages a second of an atom at the upper landing, by Arrhenius's law with an assumed, and not calculated, attempt frequency of 10¹³ per second. It leaves out getting away on the far side, and the atom's leaving by easier ways.", "at_100_C": {"rev-vdW-DF2": -69.8, "r²SCAN+rVV10": -75.2, "RPBE": -69.3, "spread_in_decades": 5.9}, "at_400_C": {"rev-vdW-DF2": -32.9, "r²SCAN+rVV10": -35.9, "RPBE": -32.6, "spread_in_decades": 3.3}}, "landing_from_above": {"height_A": 3.4, "nearest_neighbours_A": {"S": [2.72, 2.72, 2.73]}, "guest_hirshfeld_moment_muB": 0.0, "guest_bader_charge_e": 1.51, "largest_move_of_a_sheet_atom_A": 0.1, "cell_moment_muB": {"rev-vdW-DF2": 0.0, "r²SCAN+rVV10": 0.22, "RPBE": 0.22}, "work_function_of_the_upper_face_eV": 4.4}, "top_of_the_path": {"height_A": -0.55, "nearest_neighbours_A": {"S": [2.67, 2.68, 2.69, 2.81, 2.82], "Nb": [3.21, 3.4, 3.45, 3.46, 3.61]}, "guest_hirshfeld_moment_muB": 0.0, "guest_bader_charge_e": 1.35, "sheet_bonds_opened": ["Nb–S from 2.47 to 4.87 Å", "Nb–S from 2.49 to 4.36 Å", "Nb–S from 2.49 to 5.81 Å", "Nb–S from 2.48 to 4.08 Å", "Nb–S from 2.48 to 4.83 Å"], "sheet_bonds_made": ["Nb–S from 4.14 to 2.48 Å", "Nb–S from 5.32 to 2.61 Å"], "largest_move_of_a_sheet_atom_A": 2.82, "cell_moment_muB": {"rev-vdW-DF2": 0.0, "r²SCAN+rVV10": 0.15, "RPBE": 0.0}, "work_function_of_the_upper_face_eV": 5.77, "energy_of_bending_the_sheet_alone_eV": 6.18}, "path": {"about": "From above to below, in rev-vdW-DF2, without the finer mesh. Energies count from the landing from above, and the images' include the smearing's entropy.", "steps": [{"minimum_eV": 0.0, "height_A": 3.4, "nearest_neighbours_A": {"S": [2.72, 2.72, 2.73]}}, {"hop": "climbed", "top_eV": 4.8, "images_height_A": [3.4, 3.39, 3.36, 3.37, 3.39, 3.34, 3.35, 3.11, 2.29], "images_eV": [0.0, 1.19, 3.1, 3.39, 4.16, 4.54, 4.8, 4.62, 4.35], "images_cell_moment_muB": [0, 0, 0, 0, 0, 0, 0, 0, 0]}, {"minimum_eV": 4.36, "height_A": 2.29, "nearest_neighbours_A": {"S": [2.87, 2.89, 2.9, 3.02], "Nb": [3.58]}}, {"hop": "climbed", "top_eV": 6.21, "images_height_A": [2.29, 1.4, 0.66, -0.55, -1.52, -3.23, -3.66, -3.52, -3.4], "images_eV": [4.35, 5.19, 5.61, 6.2, 5.29, 3.85, 2.23, 0.11, 0.0], "images_cell_moment_muB": [0, 0, 0, 0, 0, 0, 0, 0, 0]}, {"minimum_eV": 0.0, "height_A": -3.4, "nearest_neighbours_A": {"S": [2.72, 2.72, 2.73]}}], "higher_paths_tops_eV": [7.01]}, "structures": {"about": "Cartesian positions in Å, from rev-vdW-DF2, of the guest and of 24 of the sheet's atoms about its way.", "cell": [[13.329, 0.0, 0.0], [-6.664, 11.543, 0.0], [0.0, 0.0, 17.0]], "empty": ["Nb 0.02 1.92 0.00", "S 1.66 0.96 1.58", "S 1.66 0.96 -1.58", "Nb -1.67 4.81 0.00", "S -0.01 3.85 1.56", "S -0.01 3.85 -1.56", "Nb 1.66 -0.95 0.00", "S 3.32 -1.92 1.56", "S 3.32 -1.92 -1.56", "Nb 3.31 1.93 0.00", "Nb 1.68 4.79 0.00", "S 3.33 3.85 1.57", "S 3.33 3.85 -1.57", "S -3.34 -1.92 1.56", "S -3.34 -1.92 -1.56", "Nb -3.35 1.93 0.00", "S -1.67 0.96 1.55", "S -1.67 0.96 -1.55", "S -3.33 3.85 1.58", "S -3.33 3.85 -1.58", "Nb -0.02 -3.84 0.00", "Nb -1.66 -0.98 0.00", "S 0.00 -1.92 1.57", "S 0.00 -1.92 -1.57"], "landing_from_above": ["Sr 0.01 0.00 3.41", "Nb -0.01 1.96 0.00", "S 1.73 1.00 1.55", "S 1.66 0.97 -1.52", "Nb -1.66 4.79 0.01", "S 0.00 3.86 1.60", "S 0.00 3.85 -1.57", "Nb 1.72 -0.99 0.00", "S 3.34 -1.93 1.60", "S 3.34 -1.93 -1.58", "Nb 3.40 1.93 -0.03", "Nb 1.66 4.79 0.00", "S 3.35 3.86 1.54", "S 3.33 3.87 -1.57", "S -3.34 -1.93 1.60", "S -3.34 -1.92 -1.57", "Nb -3.37 1.95 -0.03", "S -1.73 1.00 1.57", "S -1.67 0.96 -1.52", "S -3.35 3.86 1.55", "S -3.34 3.87 -1.57", "Nb 0.02 -3.91 -0.03", "Nb -1.70 -0.98 0.00", "S 0.00 -1.99 1.55", "S -0.01 -1.92 -1.52"], "top_of_the_path": ["Sr -0.05 1.46 -0.48", "Nb 1.05 3.94 1.67", "S 1.65 1.68 1.77", "S 2.17 0.70 -1.78", "Nb -1.85 4.89 0.70", "S -0.81 4.25 2.94", "S 0.09 4.13 -0.53", "Nb 1.72 -1.42 -0.89", "S 3.09 -1.80 1.21", "S 3.62 -2.31 -1.92", "Nb 3.51 1.95 -0.09", "Nb 2.26 5.05 -0.71", "S 3.50 3.97 1.33", "S 3.69 3.64 -1.91", "S -3.36 -2.07 1.49", "S -3.54 -2.10 -1.72", "Nb -3.44 1.69 0.13", "S -1.87 0.71 1.54", "S -2.23 0.69 -1.85", "S -3.59 3.62 1.81", "S -3.12 3.76 -1.21", "Nb -0.02 -3.90 -0.20", "Nb -1.93 -1.13 -0.25", "S 0.12 -1.68 1.04", "S -0.24 -2.04 -2.02"]}, "run_times": ["relaxation with rev-vdW-DF2 in our DFT code (3 atoms): 11 s on 8 vCPUs (AMD EPYC).", "starting structures, relaxed by the learned potential PET-MAD-S 1.6 (48 atoms): 43 s on 4 vCPUs (AMD EPYC).", "rev-vdW-DF2 relaxations in our DFT code, with searches for lower electronic states, 9 runs (48 to 49 atoms): 61 to 202 s each on 16 vCPUs (AMD EPYC, Intel Xeon).", "a search for resting places and paths, by the learned potential PET-MAD-S 1.6 (49 atoms): 830 s on 8 vCPUs (AMD EPYC).", "rev-vdW-DF2 climbing elastic band in our DFT code, with a search for lower electronic states at its top, 3 runs (49 atoms): 271 to 598 s each on 16 vCPUs (AMD EPYC, Intel Xeon).", "single points in our DFT code, with searches for lower electronic states, by rev-vdW-DF2, r²SCAN+rVV10, RPBE, 5 runs (1 to 49 atoms): 33 to 1,557 s each on 16 vCPUs (AMD EPYC, Intel Xeon, Intel Xeon 6975P-C).", "single points in our DFT code, with searches for lower electronic states, by rev-vdW-DF2 (48 atoms): 87 s on 16 vCPUs (Intel Xeon).", "rev-vdW-DF2 relaxation of the solid metal in our DFT code (1 atoms): 16 s on 8 vCPUs (AMD EPYC)."]}